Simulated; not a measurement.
{"formula": "ZnAuO2", "space_group": "P-1", "property": "relaxed structure and formation energy", "method": {"name": "r²SCAN", "program": "dft", "known_error": "On oxides and halides in our tests, it missed measured formation enthalpies by 0.07 eV per atom and volumes by 1% on average. Its competing phases and elements may have used any of our builds. Put on one zero, their energies agreed within 0.13 meV per atom in nine of ten, but about one magnetic run in fifty ended in another state."}, "notes": ["A learned potential took the relaxation's first steps, and DFT finished it. No distortion of lower symmetry was looked for, except any that an order of spins or orbitals brings, so the crystal may be unstable against one.", "The values with spin–orbit coupling rest on a further run, with no atom moved. All the others leave it out.", "The hull is built from a list of measured and predicted phases of these elements, in the same method. Most of those were relaxed by a learned potential and then loosely by DFT, which in a few left the potential's cell as it was.", "In our tests the cohesive energies of 22 transition metals missed by 0.4 eV per atom on average, and a compound carries its elements' errors in proportion.", "A label such as Au1 counts that element's sites, in the structure's order.", "The formation energy is relative to hcp Zn, fcc Au and O₂ molecules.", "Our list of phases has no other structure of this formula, so none was compared.", "The gap of an oxide of Zn, Cd, In or tetravalent Sn in r²SCAN is often half the real one."], "structure": {"cell": {"a": 3.8, "b": 5.237, "c": 5.85, "alpha": 110.36, "beta": 108.85, "gamma": 97.42}, "sites": [["Zn", "2i", 0.2232, 0.774, 0.5128], ["Au", "1a", 0, 0, 0], ["Au", "1e", 0.5, 0.5, 0], ["O", "2i", 0.1253, 0.6533, 0.7833], ["O", "2i", 0.3682, 0.2042, 0.6325]], "relaxed_in": "r²SCAN", "before_relaxation": {"source": "a calculated one from the Alexandria database", "space_group": "P-1", "cell": {"a": 3.896, "b": 5.3, "c": 5.947, "alpha": 110.61, "beta": 108.77, "gamma": 97.61}, "sites": [["Zn", "2i", 0.2234, 0.7739, 0.5126], ["Au", "1a", 0, 0, 0], ["Au", "1e", 0.5, 0.5, 0], ["O", "2i", 0.1264, 0.6531, 0.7836], ["O", "2i", 0.3666, 0.204, 0.6297]]}}, "values": {"formation_energy_eV_per_atom": -0.815, "energy_above_hull_meV_per_atom": 86, "cohesive_energy_eV_per_atom": 3.46, "band_gap_eV": 0.87, "gap_is_direct": false, "least_direct_gap_eV": 1.28, "density_g_per_cm3": 9.84, "volume_Å3_per_atom": 12.42, "magnetic_order": "none", "formation_energy_with_spin_orbit_eV_per_atom": -0.821, "band_gap_with_spin_orbit_eV": 0.85, "least_direct_gap_with_spin_orbit_eV": 1.2, "dimensions_of_bonding": 3, "is_polar": false, "nearest_neighbours_Å": {"Au–O": 2.01, "Zn–O": 2.01}, "neighbours": {"Zn": "5 O at 2.01 to 2.19 Å", "Au1": "2 O at 2.03 Å (180° apart)", "Au2": "4 O (2 at 2.01 and 2 at 2.03 Å) [AuO₄ square, angles 80 to 100°]", "O1": "2 Zn at 2.01 and 2.19 Å and 2 Au at 2.03 Å", "O2": "3 Zn (1 at 2.01, 1 at 2.05 and 1 at 2.16 Å) and 1 Au at 2.01 Å"}, "shortest_distances_of_other_pairs_Å": {"Au–Au": 3.03, "Zn–Zn": 3.04, "Zn–Au": 3.04}, "lowest_mixture_of_other_formulas": [{"formula": "ZnAu2O4", "space_group": "C2/m", "share_of_atoms": 0.583, "formation_energy_eV_per_atom": -0.609, "structure_is_from": "our own calculations"}, {"formula": "ZnO", "space_group": "P6_3mc", "share_of_atoms": 0.333, "formation_energy_eV_per_atom": -1.636, "structure_is_from": "the Materials Project"}, {"formula": "Au", "share_of_atoms": 0.083}], "energy_above_that_mixture_meV_per_atom": 86}, "notes_on_the_results": {"notes": ["Through its 5 O, Zn shares edges with 3 Zn and 1 Au, and corners with 2 Zn (Zn–O–Zn 131°) and 5 Au. Through its 2 O, Au1 shares corners with 4 Zn and 2 Au (Au–O–Au 115°). Through its 4 O, Au2 shares edges with 2 Zn, and corners with 6 Zn and 2 Au (Au–O–Au 115°).", "The relaxed crystal is itself among the listed phases, one built by analogy with a form of CdAuO₂.", "No moments survive from a start with parallel spins.", "The band gap is indirect, from the zone-boundary point k = (0, 0, 0.5) to a point near k = (0.15, −0.37, 0.35). The least direct gap lies at a point near k = (0.21, −0.24, 0.28). Here k is in the reciprocal axes of the conventional cell."]}, "run_times": {"relaxation_and_ground_state": ["The learned potential PET-MAD, first guess at the structure, which DFT may not use (8 atoms): 13 s on 4 vCPUs (Intel Xeon).", "r²SCAN single point, 3 runs (8 atoms): from 11 s (120 k-points) to 22 s (396 k-points) on 4 vCPUs (Intel Xeon), summing to 46 s.", "r²SCAN single point (8 atoms, 480 k-points): 14 s on 16 vCPUs (Intel Xeon).", "r²SCAN relaxation (8 atoms, 200 k-points, 7 steps): 16 s on 16 vCPUs (Intel Xeon).", "r²SCAN single point with band energies (8 atoms, 240 k-points, bands at 617 k-points): 12 s on 16 vCPUs (Intel Xeon).", "r²SCAN single point with band energies, 2 runs (8 atoms, 240 k-points): 16 s (bands at 30 k-points) and 20 s (bands at 60 k-points) on 4 vCPUs (Intel Xeon).", "r²SCAN+SOC single point with band energies (8 atoms, 120 k-points, bands at 14 k-points): 9 s on 16 vCPUs (Intel Xeon).", "Together these used 20 vCPU-minutes."]}}